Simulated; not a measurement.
{"formula": "Zr5Si3", "space_group": "P6_3/mcm", "property": "electron–phonon coupling and superconductivity", "method": {"name": "Harmonic phonons and their coupling to the electrons by linear response in r²SCAN, without spin–orbit coupling, and then the isotropic Eliashberg equations, with an assumed μ* of 0.13, the conventional value (arXiv:cond-mat/9604124), which we take at the phonons' root mean square energy", "program": "dft", "known_error": "In our tests on 39 superconductors it gave 0.3 to 5.5 times the measured transition temperature, and typically 1.3 times, on 20 its λ was typically 1.5 times the value inferred from experiment, and a few metals that hardly superconduct, or don't, got transitions of up to 12 K."}, "notes": ["The mesh of phonons stands for a supercell 11 Å wide. The electrons' smearing of 0.4 eV, with which the phonons were calculated, can hide a weak charge-density wave. For the sums over the Fermi surface, the phonons and their coupling were interpolated onto a much denser mesh.", "A transition temperature of zero means that none was found down to 0.1 K."], "values": {"electron_phonon_coupling_lambda": 0.26, "lambda_by_the_element_that_moves": {"Zr": 0.2, "Si": 0.06}, "three_lowest_branches_share_of_lambda_percent": 8, "most_strongly_coupled_share_of_the_zone_that_gives_half_of_lambda_percent": 44, "superconducting_temperature_K": 0.0, "superconducting_temperature_at_other_mu_star_K": {"0.10": 0, "0.16": 0}, "superconducting_temperature_anisotropic_K": 0.0, "sommerfeld_coefficient_with_phonon_enhancement_mJ_per_K2_per_mol_of_formula_units": 8.3, "states_of_both_spins_at_fermi_level_per_eV_per_atom": 0.35, "plasma_energy_eV": 2.8, "root_mean_square_fermi_speed_1e6_m_per_s": 0.41, "coupling_weighted_logarithmic_mean_phonon_energy_meV": 20, "coupling_weighted_root_mean_square_phonon_energy_meV": 23, "lambda_times_mean_square_phonon_energy_meV2": 140, "phonon_energy_below_which_half_of_lambda_lies_meV": 19, "highest_phonon_energy_meV": 46}, "measured": ["Measured: Sommerfeld coefficient 2.92 mJ/(K²·mol of atoms) (low-temperature specific heat)."], "structure": {"cell": {"a": 7.998, "c": 5.572}, "sites": [["Zr", "4d", "1/3", "2/3", 0], ["Zr", "6g", 0.2544, 0, 0.25], ["Si", "6g", 0.6114, 0, 0.25]], "relaxed_in": "r²SCAN", "starting_structure": "a measured one from the Crystallography Open Database"}, "ground_state": {"method": "r²SCAN", "program": "dft", "energy_above_hull_meV_per_atom": 22, "magnetic_order": "none"}, "notes_on_the_results": {"notes": ["With an eighth of the points on the mesh for the Fermi surface, λ comes out 9% higher. That is usually mostly the coarser mesh's own error, and no error bar. The full mesh's density of states is within 3% of the converged one. The phonons' own mesh wasn't refined."]}, "run_times": {"this_property": ["r²SCAN single point, 2 runs (16 atoms): 8 s (36 k-points) and 24 s (441 k-points) on 4 vCPUs (Intel Xeon).", "r²SCAN relaxation (16 atoms, 175 k-points, 3 steps): 12 s on 4 vCPUs (Intel Xeon 6975P-C).", "r²SCAN DFPT electron–phonon coupling with its ground state, Boltzmann resistivity and Eliashberg equations (16 atoms, 6×6×6 k-mesh, 2×2×2 q-mesh, 16×16×16 fine k- and q-mesh): 3.0 h on 60 vCPUs (Intel Xeon).", "Together these used 181 vCPU-hours."]}}